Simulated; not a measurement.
{"material": "amorphous Ni₅₂Ir₃₉Ta₉", "nominal_atomic_percent": {"Ir": 39.0, "Ni": 52.0, "Ta": 9.0}, "how_its_cells_were_made": "The learned potential PET-MAD-S 1.6 cooled 6 melts of about 100 atoms (starting temperature 2000 to 2500 K) at 17 to 58 K/ps, with its pressure corrected to DFT's, to 45% of their starting temperature, and then to 300 K in a few ps. VASP, in r²SCAN at one k-point, without spin, then relaxed each glass's atoms and volume at 0 K. So fast a quench leaves more disorder than a real glass has, and the composition may really crystallise or unmix.", "cell": "Number 3 of 4. One cell's values scatter about the glass's.", "atoms_in_the_cell": {"Ir": 39, "Ni": 52, "Ta": 9}, "structure": {"method": "A learned potential's quench, relaxed in r²SCAN by VASP.", "cubic_cell_side_angstrom": 10.887, "positions_angstrom": {"Ir": [[8.4, 10.15, 7.73], [5.89, 0.31, 3.58], [2.44, 6.0, 5.15], [3.19, 9.51, 0.9], [6.11, 4.96, 1.26], [9.5, 7.39, 9.99], [10.83, 6.47, 1.21], [0.92, 3.83, 4.78], [2.74, 0.08, 5.93], [1.1, 8.21, 10.26], [2.47, 9.81, 3.45], [5.02, 5.26, 9.61], [9.8, 4.07, 10.08], [4.26, 0.5, 10.09], [6.15, 6.81, 3.11], [0.2, 1.91, 0.33], [7.81, 9.69, 10.28], [9.94, 5.67, 5.04], [10.26, 3.17, 6.81], [1.17, 5.02, 7.21], [0.54, 9.69, 5.38], [7.32, 3.27, 10.59], [9.56, 9.38, 3.49], [5.47, 2.83, 2.86], [7.41, 6.54, 5.39], [4.65, 7.2, 0.97], [1.54, 10.75, 10.23], [6.67, 1.27, 9.09], [7.29, 7.44, 0.75], [5.77, 4.43, 4.95], [4.59, 1.01, 7.51], [2.63, 4.31, 9.18], [7.61, 5.67, 9.64], [8.36, 0.78, 3.22], [6.82, 0.99, 0.96], [10.7, 0.58, 7.62], [2.39, 2.67, 6.68], [1.8, 5.17, 2.71], [4.36, 7.05, 7.73]], "Ni": [[3.02, 6.68, 9.94], [4.31, 0.76, 1.75], [8.12, 3.59, 8.27], [3.52, 8.98, 9.38], [0.54, 1.4, 5.33], [7.4, 9.62, 2.02], [5.85, 7.62, 9.55], [9.33, 0.18, 5.43], [0.59, 5.84, 9.49], [3.41, 4.97, 0.64], [4.71, 2.89, 9.02], [8.31, 1.65, 6.95], [10.21, 9.93, 9.82], [3.49, 7.46, 3.41], [0.52, 7.24, 6.19], [7.05, 8.94, 4.29], [3.41, 3.82, 4.45], [9.39, 0.12, 1.01], [5.93, 9.83, 8.64], [1.95, 0.74, 1.62], [4.84, 6.79, 5.32], [4.16, 9.46, 7.18], [4.72, 1.92, 5.21], [2.6, 2.3, 10.6], [0.71, 2.76, 2.58], [8.09, 4.11, 5.94], [3.08, 3.03, 1.98], [2.67, 8.35, 5.7], [10.22, 4.66, 2.78], [8.6, 5.22, 1.07], [5.02, 9.13, 2.57], [1.57, 9.66, 7.86], [0.69, 9.49, 1.62], [2.31, 0.99, 8.36], [1.97, 7.35, 7.98], [9.53, 2.74, 4.32], [0.72, 2.71, 8.87], [7.81, 4.47, 3.39], [7.85, 7.74, 8.14], [4.96, 2.83, 0.44], [4.67, 9.4, 4.86], [6.5, 5.41, 7.44], [7.13, 2.23, 4.78], [2.21, 7.32, 1.42], [6.17, 2.9, 7.02], [0.07, 0.54, 3.13], [10.41, 8.43, 7.97], [6.23, 8.37, 6.58], [1.1, 4.22, 0.49], [5.56, 9.52, 0.27], [9.48, 8.61, 1.16], [4.28, 5.23, 2.88]], "Ta": [[2.63, 1.54, 3.85], [4.11, 4.58, 6.95], [0.78, 7.61, 3.6], [9.21, 1.44, 9.53], [8.75, 6.94, 3.04], [9.46, 5.72, 7.69], [9.09, 8.41, 5.85], [8.93, 2.69, 1.66], [6.48, 10.88, 6.12]]}}, "density": {"method": "The volume that VASP's r²SCAN gave after the learned potential's quench.", "known_error": "Against 31 measured amorphous metals it was 3% high on average, and its root-mean-square error in a change was 9%.", "g_per_cm3": 15.7}, "resistivity": {"method": "Calculated by the Kubo–Greenwood formula, in r²SCAN without spin, by our plane-wave PAW DFT code, at 500 eV on a shifted 3×3×3 mesh. The formula's delta function is broadened to a half-width of 0.1 eV at 1/e of its height. The conductivity is averaged over the axes. The structure is VASP's relaxed one, with no thermal motion, so the temperature enters only by the Fermi function. Spin–orbit coupling, localisation beyond the cell, and a real sample's impurities, voids and surfaces are left out.", "known_error": "It narrowly missed our bar on 93 measured amorphous metals with under 40% of Mn, Fe and Co. It was about 10% low on average, and the root-mean-square error of the logarithm was 26% (32% among films), against 53% for one constant. By a split made afterwards, the 71 that are based on transition metals give 21% against 28%, with 83% of clearly different pairs in the right order, where our bar is 85%. All ten that measure over 300 µΩ cm came out at 0.4 to 0.7 of that. Only one of the 93 held nitrogen, and none was a boride or phosphide of an early transition metal.", "at_300_k_microohm_cm": 100.0, "at_other_broadenings_microohm_cm": {"0.05 eV": 102.0, "0.2 eV": 98.2, "0.4 eV": 97.9}, "notes_on_the_results": {"cautions": ["Among the checked alloys that were calculated at 100 to 200 µΩ cm, one constant did as well as this method (22%), so a small difference from another such alloy may not be real."]}}, "density_of_states": {"method": "Our sums over the same levels, in r²SCAN without spin, by our plane-wave PAW DFT code, each broadened by exp(−x²/s²) with s = 0.15 eV, and counting both spins.", "known_error": "It wasn't checked against measurements. A measured Sommerfeld coefficient is larger than the bare one, by the electrons' coupling to vibrations and spins.", "at_the_fermi_level_per_ev_and_atom": 1.2}, "run_times": ["r²SCAN ground state and Kubo–Greenwood sums in our DFT code (100 atoms): 279 s on 16 vCPUs (AMD EPYC)."]}